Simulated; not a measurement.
{"material": "amorphous Si₆₂B₃₈ oxynitride with 30% N", "nominal_atomic_percent": {"B": 14.76, "N": 18.34, "O": 42.8, "Si": 24.09}, "how_its_cells_were_made": "The learned potential PET-MAD-S 1.6 cooled 6 melts of about 102 atoms (starting temperature 4200 to 4400 K) at 110 to 120 K/ps, with its pressure corrected to DFT's, to 45% of their starting temperature, and then to 300 K in a few ps. VASP, in r²SCAN+rVV10 without spin, then relaxed each glass's atoms and volume at 0 K. Springs kept the hot anions from pairing. So fast a quench leaves more disorder than a real glass has, and the composition may really crystallise or unmix.", "caution": "Some of these results are doubtful; see the notes after them.", "cell": "Number 1 of 6. One cell's values scatter about the glass's.", "atoms_in_the_cell": {"B": 15, "N": 19, "O": 44, "Si": 25}, "structure": {"method": "A learned potential's quench, last relaxed in r²SCAN+rVV10 by our DFT code.", "cubic_cell_side_angstrom": 10.974, "positions_angstrom": {"B": [[1.85, 9.44, 6.01], [5.24, 2.54, 5.78], [2.78, 6.58, 3.54], [10.81, 8.59, 5.0], [6.3, 8.51, 0.74], [7.06, 10.47, 3.57], [8.9, 0.63, 7.8], [9.23, 5.48, 8.6], [6.26, 1.87, 3.51], [0.73, 4.93, 8.17], [8.37, 1.61, 9.9], [5.22, 3.89, 2.67], [9.85, 7.69, 1.26], [8.17, 7.0, 10.43], [8.54, 4.51, 6.6]], "N": [[7.02, 0.75, 2.96], [7.94, 1.35, 8.48], [1.91, 3.74, 4.79], [2.79, 1.83, 1.18], [7.12, 9.29, 4.06], [5.27, 5.53, 10.2], [1.73, 10.5, 7.0], [0.92, 8.35, 5.95], [0.95, 3.09, 10.61], [4.95, 8.06, 0.89], [6.93, 7.65, 10.71], [7.77, 0.89, 0.04], [8.99, 5.68, 7.12], [8.11, 3.3, 6.4], [9.87, 10.97, 7.22], [9.55, 8.02, 5.29], [4.36, 8.06, 9.13], [8.12, 5.89, 9.47], [10.45, 4.81, 8.96]], "O": [[4.04, 3.63, 3.28], [0.78, 1.57, 8.39], [8.88, 2.44, 1.88], [3.24, 10.17, 9.51], [9.36, 2.5, 10.06], [1.55, 6.02, 3.29], [3.34, 10.18, 2.03], [6.71, 3.69, 8.73], [6.73, 9.77, 1.03], [4.97, 0.59, 0.16], [3.13, 7.71, 2.87], [3.61, 5.96, 4.46], [2.23, 1.14, 3.68], [9.34, 7.34, 0.06], [10.29, 5.02, 4.04], [1.73, 3.99, 8.24], [4.58, 10.45, 7.3], [0.57, 1.58, 5.75], [6.11, 10.18, 9.39], [10.06, 7.84, 7.96], [4.59, 3.77, 5.74], [1.56, 8.15, 8.75], [9.62, 7.01, 2.42], [7.48, 7.91, 6.51], [5.6, 1.76, 4.68], [7.81, 6.55, 4.26], [0.87, 0.0, 1.86], [4.91, 3.08, 0.08], [8.13, 4.82, 2.58], [6.26, 3.01, 2.75], [9.83, 4.52, 0.64], [0.03, 9.45, 3.91], [3.23, 1.49, 5.96], [2.9, 4.58, 0.69], [5.75, 2.09, 6.97], [7.32, 4.0, 0.24], [3.19, 2.02, 9.47], [10.65, 8.78, 1.32], [0.93, 3.66, 2.32], [2.45, 8.3, 0.3], [0.95, 6.03, 7.39], [3.04, 9.66, 5.31], [9.32, 10.81, 2.23], [5.27, 4.98, 1.84]], "Si": [[3.95, 1.8, 10.91], [8.49, 3.91, 1.34], [9.01, 7.38, 6.81], [3.54, 4.34, 4.65], [6.4, 10.87, 10.83], [0.43, 0.63, 7.11], [2.76, 8.61, 9.71], [9.02, 5.88, 3.39], [5.29, 7.23, 10.31], [1.87, 3.32, 1.05], [4.67, 9.75, 8.77], [3.3, 10.89, 6.42], [7.86, 8.08, 4.88], [3.46, 8.61, 1.57], [0.66, 7.62, 7.52], [1.94, 2.01, 5.01], [1.72, 2.62, 9.15], [6.84, 4.79, 9.87], [10.7, 9.98, 2.4], [2.36, 0.51, 2.2], [4.51, 4.6, 0.44], [7.13, 2.63, 7.59], [0.86, 4.6, 3.66], [8.28, 0.96, 1.74], [10.39, 3.74, 10.33]]}}, "density": {"method": "The volume that VASP's r²SCAN+rVV10 gave after the learned potential's quench.", "known_error": "It was 4% from the measured density (root mean square) in 45 oxide glasses and dense films.", "g_per_cm3": 2.31}, "thermal_conductivity": {"method": "Calculated by the harmonic theory of Allen and Feldman, in r²SCAN+rVV10 without spin, by our plane-wave PAW DFT code. That relaxed the cell's atoms again at its volume, to 0.003 eV/Å, and found its force constants by perturbation theory, at 500 eV and Γ. They were interpolated to 4×4×4 wavevectors, with the long-ranged forces of the Born charges. A mode's diffusivity sums its couplings to the others by the heat flux, and we gave that sum's delta function a Gaussian's standard deviation of 1.7 meV, which is four spacings of the lower half of the modes. The modes have Bose–Einstein statistics, and the structure is frozen at every temperature. Anharmonicity, the long free paths of sound waves, any electrons' heat and a film's interfaces are left out.", "known_error": "It usually reads low, and it failed its check on films. For about 55 bulk oxide glasses at room temperature, it gave a median 0.8 of the measured value, and 0.65 to 1.1 for eight in ten. About a quarter of those were measured as diffusivities, which we multiplied by our own heat capacities. For 19 oxide and nitride films the median was 0.8 too, but that range was 0.5 to 1.6, and it predicted the changes between one laboratory's films no better than assuming none. In–Zn and In–Ga–Zn oxides read 0.45 to 0.75, and no oxide of Hf or Zr could be checked. Other temperatures are nearly unchecked, and the cold values can be much lower still, as Si₃N₄'s was at 100 K.", "at_300_k_w_per_m_k": 0.858, "along_x_y_and_z_at_300_k_w_per_m_k": [0.795, 0.967, 0.813], "by_temperature_w_per_m_k": {"100 K": 0.38, "150 K": 0.554, "200 K": 0.684, "250 K": 0.783, "300 K": 0.858, "400 K": 0.965, "500 K": 1.03, "600 K": 1.08}}, "dielectric_response": {"method": "Perturbation theory in r²SCAN+rVV10 by our DFT code, on a shifted 2×2×2 mesh, with the ions' part from the harmonic modes at Γ. One soft mode can dominate that part in a cell.", "known_error": "These weren't themselves checked against measurements. In 356 oxide cells both constants were a median 2% above those of a method in VASP, whose static constant erred by about 25% against measured oxides. That one was 1.6 to 1.8 times too high for five of nine films with much La or Zr, and only 0.4 to 0.6 of the four highest measured constants, those of Nb₂O₅, SrTa₂O₆, LaLuO₃ and a bismuth borate.", "electronic_dielectric_constant": 2.58, "static_dielectric_constant": 4.45, "mean_born_charges_e": {"B": 2.07, "N": -1.94, "O": -1.68, "Si": 3.19}}, "notes_on_the_results": {"caution": ["In this cell, as last relaxed in r²SCAN+rVV10 by our DFT code, boron has only two neighbours within 2 Å at 3 of 15 sites. The learned potential's fast quench often leaves such atoms, which a real glass needn't have. In r²SCAN+rVV10, cells with them typically have a harmonic mode at 1,800 to 2,100 cm⁻¹, which cells without them lack."]}, "run_times": ["r²SCAN+rVV10 relaxation, perturbation theory with a field and Allen–Feldman sums in our DFT code (103 atoms): 365 s on 16 vCPUs (AMD EPYC)."]}